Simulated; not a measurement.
{"formula": "AgRhF6", "space_group": "P2_1/c", "property": "orbital make-up of the electronic states", "method": {"name": "r²SCAN, with Löwdin's projections of the states", "program": "our DFT code", "known_error": "In our tests on 61 crystals, our DFT code and VASP agreed within 0.05 eV on a centre and 1 point on a share nine times in ten, but another choice of orbitals often changes a share by 10 to 60% of itself, and typically moves a centre by 0.1 eV, or by 0.3 for an early metal's d and 0.7 for a metal's p."}, "notes": ["Our DFT code projects the states on free atoms' orbitals, made orthogonal by Löwdin's method, and our own script averages over energy, so counts and shares are approximate.", "A shell's centre is the mean energy of the middle 80% of its filled states, over all its element's atoms, and its marks are the means around their 10% and 90% points. Its count includes its share of the bonds, so a formally empty shell has one too.", "What a shell has below the lowest energy that is counted, as in the 2s bands of N, O and F, is left out, so its count can be short.", "Energies are from the valence-band top, and states are counted down to −12 eV. A shell may have gaps between its marks, so its centre is a mean and needn't be a level. Weight in a distant band can pull a mark far out, and the centre too.", "The shares of the highest filled and the lowest empty state are means over any states that are degenerate with them. Those within 0.3 eV can differ, since a flatter band nearby can outweigh that state.", "The rest of the states lies in shells that aren't named, such as most elements' outer s, or in no orbital, as between the atoms. Most metals' empty p shells aren't projected on, so their neighbours' counts and shares take in part of that weight.", "The remaining notes are on the crystal's structure and ground state.", "r²SCAN can choose the wrong magnetic order, or give one to a crystal that really has none."], "caution": "The crystal's structure or ground state is in some doubt; see the notes after the results.", "structure": {"cell": {"a": 4.96, "b": 5.581, "c": 9.525, "beta": 122.36}, "sites": [["Ag", "2a", 0, 0, 0], ["Rh", "2d", 0.5, 0, 0.5], ["F", "4e", 0.1107, 0.1604, 0.4298], ["F", "4e", 0.274, 0.6981, 0.4236], ["F", "4e", 0.4373, 0.0515, 0.2895]], "relaxed_in": "r²SCAN", "starting_structure": "a calculated one from the Alexandria database"}, "values": {"filled_shells": {"Ag 4d": {"electrons_per_atom": 9.4, "centre_eV": -2.36, "lower_mark_eV": -4.9, "upper_mark_eV": -1.0}, "Rh 4d": {"electrons_per_atom": 6.6, "centre_eV": -3.81, "lower_mark_eV": -6.9, "upper_mark_eV": -0.4}, "F 2p": {"electrons_per_atom": 5.5, "centre_eV": -4.03, "lower_mark_eV": -6.3, "upper_mark_eV": -1.8}}, "shares_within_0.3_eV_of_the_valence_band_top_percent": {"Rh 4d": 48, "F 2p": 37, "Ag 4d": 13, "the rest": 2}, "shares_within_0.3_eV_of_the_conduction_band_bottom_percent": {"Rh 4d": 40, "F 2p": 34, "Ag 4d": 24, "the rest": 2}, "shares_of_the_highest_filled_state_percent": {"Rh 4d": 49, "F 2p": 39, "Ag 4d": 11, "the rest": 2}, "shares_of_the_lowest_empty_state_percent": {"Ag 4d": 45, "F 2p": 31, "Rh 4d": 21, "the rest": 2}, "other_spins_edge_below_the_valence_band_top_eV": 0.32, "other_spins_edge_above_the_conduction_band_bottom_eV": 2.05, "top_and_bottom_have_opposite_spins": false}, "ground_state": {"method": "r²SCAN", "program": "our DFT code", "energy_above_hull_meV_per_atom": 7, "magnetic_order": "ferromagnetic"}, "notes_on_the_results": {"notes": ["The remaining notes are on the crystal's structure and ground state.", "The crystal lies 7 meV per atom above another structure of this formula, one from Alexandria in space group P-1.", "Without a U, the gap in r²SCAN of a compound with moments on an open d shell can be several times too narrow.", "The ground state leaves out spin–orbit coupling, which is strong on Rh, and can change or remove the moments, and with them the order and any gap."]}, "run_times": {"this_property": ["Our DFT code, r²SCAN single point with density of states (16 atoms, 144 k-points, 770-point k-mesh for the density of states, spin-polarised): 69 s on 16 vCPUs (AMD EPYC)."]}}